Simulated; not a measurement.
{"film": "Rh", "face": "Rh(211)", "precursor": "Rh(EtCp)(chd)", "co_reactants": ["O3"], "abbreviations": {"EtCpH": "1-ethylcyclopentadiene, C7H10", "EtCp": "ethylcyclopentadienyl, C7H9", "chd": "1,3-cyclohexadiene, C6H8", "C6H6": "benzene, C6H6"}, "about": "A calculated cycle of thermal atomic layer deposition (ALD), in growth on one face of the film itself, so it says nothing of nucleation on another material. Its values are calculated, and use a measurement only where they say so. The precursor and the process may never have been tried, and volatility wasn't calculated. * marks an adsorbed species, (g) a gas and (s) a solid. Formulas show which atoms are joined, and no multiple bonds.", "caveat": "In rev-vdW-DF2's tests of this slab with Cl, CO and an adatom, a finer k-mesh than the energies' moved an energy of adsorption by up to 0.02 eV (1.3%), a wider cell (where the site was the same) by 0.006 eV (0.4%), and more held layers by 0.03 eV (1.7%), where the percentages are of those energies' mean size. The clean slab has no moment in rev-vdW-DF2, but r²SCAN+rVV10 has a magnetic state that is 2 meV an atom lower, which isn't used.", "series": ["Thermal ALD on Rh(211) with O3, in which the metal's precursor changes", "Thermal ALD on Rh(211) from Rh(EtCp)(chd), in which the co-reactant changes", "Thermal ALD from Rh(EtCp)(chd) and O3, in which the film or its face changes"], "conditions": "Rh(EtCp)(chd) at 10 Pa for 2 s, then O3 at 100 Pa for 10 s, each followed by 5 s in vacuum.", "method": {"slab": "The slab was cut from the crystal at rev-vdW-DF2's lattice (a = 3.811 Å), and is 8.4 Å thick, with its lowest 50% of atoms held. It has (111) terraces three atoms wide, between (100) steps.", "dft": "Plane-wave PAW DFT in our DFT code. Each adsorbed fragment and each step was calculated alone on a slab about 11 to 14 Å wide. Learned potentials proposed poses and paths, and rev-vdW-DF2 gave the structures and the adsorbates' harmonic vibrations. r²SCAN+rVV10, optB88-vdW and RPBE are single points on those. optB88-vdW is close kin to rev-vdW-DF2, so their agreement shows little. RPBE has no dispersion, and can leave a molecule unbound on those structures, which acts as a false barrier to its landing, so its kinetics means little for bulky precursors.", "network": "The steps were listed by rule: the loss of each ligand, the scissions of small fragments, chosen transfers of H and of ligands, and the ways to volatile products. A step outside that list may be faster. A metal complex or silane that any of our cycles doses is taken only in the pose in which it lands, even where a step makes it on the face. Some have a form that is lower by 0.2 to about 2 eV, so such a step can be far too slow. A larger ligand breaks down only by the one or two routes that a rough search with the learned potential PET-MAD found easiest, and takes H in one order. That choice matters: for one Ru precursor, adding other cycles' carbon fragments cut the growth 7 to 600 times, and the precursor's own deposition thousands of times.", "rates": "Harmonic transition-state theory, on the adsorbates' own modes less a saddle's lowest, with those under 50 cm⁻¹ raised to that, and ideal gases with their full entropy. There's no tunnelling, and equivalent paths count once. Diffusion and a molecule's landing in its adsorbed state are assumed to have no barrier. An atom joins or leaves a solid, with no barrier, as a bare adatom. On a flat face a lone one usually lies well above the solid, so the last ligand may leave more easily at a real step or island. A metal atom can also do so with one of the face's O, as at a kink, and in a further run with one halogen. Either can give etching, which may or may not be real. Where DFT's layers of a compound film's own elements, or of Al or Zn, gather into islands, atoms also pass straight between those and the solids, which can speed etching as well as growth, though a step's values are a lone adatom's. Other atoms first have to leave theirs.", "simulation": "Our own mean-field rate equations, with 15 sites a nm² and nothing fitted to measurements, ran from the clean face for up to 100 cycles. Residues can go on building up for thousands, so even a growth that isn't marked as still changing may later fall, or stop. By-products never return, one with a metal, Si or B but no C or H leaves no faster than its vapour pressure in that functional allows (where it isn't also a reactant, and the calculated solids and 100 Pa of O2 can make it up; RPBE's is often many powers of ten above the others', and can give false etching), and the face keeps its structure. In a cycle, residues stay on top and block the face, and a solid that their chemical potentials favour is only noted. The precursor was also run by itself, on the steps that all its cycles on this face share, and once more with its metal's carbides, nitrides, oxides and phosphides free to grow and one atomic layer of the film within reach. Any carbon of its own can also become graphite, with no barrier, in a third such run, and in no other. In those three its own O, and its N except on a nitride, are crowded as its other fragments are. No other solid has a surface of its own, so the model can miss the growth of an oxide that ends a real window. The cycles ended sooner only where they repeated exactly, or were very slow to integrate. Any others are marked as still changing if their deposit varied by over 5% plus 0.005 atoms a nm² in the last 30, unless they swing. A swing's mean can depend on the time steps. Bare foreign adatoms that are under 1e-20 a site name no solid, unless the face also holds islands of them, or bare carbon chains.", "crowding": "A fragment's binding weakens as in DFT's layers of it, or of one with the same two or more atoms other than H, and steeply beyond the densest, which a small cell can make too sharp for a large ligand. Any other, and NH3, is raised by the layer's spreading pressure times its van der Waals footprint, and if it's volatile by at most its binding. Any attraction in DFT's layers is left out, unless single atoms gather into islands. A gas with a calculated vapour pressure counts as volatile above 1e-4 Pa, a sharp switch that can itself start or stop the growth. Only this cycle's own layers lend their curves, so another cycle on this face may crowd the same fragment differently. A molecule that may lie on top of the layer takes almost no room, so one that evaporates slowly can pile up past a layer. A metal complex's saddle is raised as its reactants are, and any other by the mean of its two sides. There are no hydrogen bonds between unlike species, so NH3 and H2O are hindered too much. In 5678 of our rev-vdW-DF2 calculations of a fragment or a saddle in a layer of another, made after this rule was chosen, the mean rise was 0.52 eV, and 0.80 eV by this rule, whose mean error was 0.50 eV (77% of the rises' mean size). 40% of those layers were of O, CO, Cl or F, and 75% on pure metals. A full layer can jam, since a step's products need their whole size in it, which can give a false lack of growth. Growth can be very sensitive to those sizes: making one residue 7% smaller cut one cycle's a hundredfold, and giving fragments that differ only in H their own sizes, in place of one, moved some onsets by over 200 K, in several functionals alike. The model also assumes that H crowds only H, that bare metal atoms crowd only each other, that a co-reactant's own O, N, halogen, Si, B, Al or Zn species crowd only each other (but for O beside a halide or oxide precursor), and that all the rest crowd each other. In DFT's layers those groups do crowd each other. The assumption stands in for a real layer's defects and for reactions on top of it, so the groups' amounts can add up to more than a real face holds. One further run has a single group. Where a layer was calculated in two cells, and its lone fragment binds more strongly in the wider one than in the narrower, that gain is left out, as is any smaller repulsion."}, "checks_against_measurements": ["This model missed our pass mark against published processes (70% of each outcome right, and temperatures within 50 K, better than guessing their median and 75% in order). So did an earlier version, whose cases guided its changes. It ran at its own doses, on flat faces, and is fitted to no case, but wasn't built blind to any. Growth counted, self-limited or not, at any temperature that the paper tried, unless one foreign solid stayed favoured. The figures are rev-vdW-DF2's. Its new cases are too few for a pass. Of 6 processes that grew the metal, it grew it in 3, but all of those are just old cases with one more dose. In 6 that grew an oxide or a nitride, it grew no metal, but nothing else either. For 7 precursors, its temperatures of decomposition were a mean 219 K from the published ones (42% of the absolute temperature; +162 K with its sign), or 120 K (23%; +40 K) if their carbon can become graphite, against 85 K for guessing their median. Many of the published ones are only upper bounds, and one is disputed. On the old cases, which are no test of the changes, it grew the metal in 19 of the 24 that did (RPBE in 4, and rev-vdW-DF2 in 2 if every adsorbate crowds every other), and wrongly in 3 of the 11 that didn't. It was off by 78 K (16%; +58 K) in 18 lowest reported temperatures of growth, against 47 K for guessing, and by 267 K (50%; +255 K) in 8 of decomposition, or 126 K (24%; +37 K) with graphite, against 86 K. Temperatures outside 50 to 650 °C count as those ends, and without graphite 9 of the 15 precursors didn't decompose below 650 °C. Most of the processes that grew the metal burn the ligands of Ru, Rh or Ir, and none confirms the model's growth from a chloride, or of a silicide or an aluminide.", "Against the tabulated enthalpies of 26 whole reactions of 12 precursors (halides, carbonyls and RuO₄), for each molecule of precursor, the mean absolute error was 1.57 eV (47% of the mean size) in rev-vdW-DF2, 1.59 (47%) in r²SCAN+rVV10, 1.94 (57%) in optB88-vdW and 1.76 (52%) in RPBE. Every one was too far uphill in every method, so the methods' spread doesn't show this error. VASP repeated three of them in all but RPBE, and was a further 0.05 to 0.36 eV uphill (2% to 13% of the error). In rev-vdW-DF2, 93 differences between them of over 0.3 eV (5.1 on average) were 15% off, and 95% had the right sign. So rev-vdW-DF2 missed our pass mark (0.5 eV and 15%). For 3 that burn two precursors' ligands, the mean absolute error was 5.53 eV (8.9% of the mean size) in rev-vdW-DF2, 4.46 (7.1%) in r²SCAN+rVV10, 5.67 (9.1%) in optB88-vdW and 4.88 (7.8%) in RPBE. So rev-vdW-DF2 missed our pass mark (the same).", "Against 15 barriers of small molecules on Ru, Rh, Ir and NiAl, derived from measurements (three are those of functionals that match molecular beams, one of them RPBE), the mean absolute error was 0.41 eV (46% of the mean size) in rev-vdW-DF2, 0.50 (55%) in r²SCAN+rVV10, 0.35 (39%) in optB88-vdW and 0.16 (18%) in RPBE. On average rev-vdW-DF2 put the 7 from the gas 0.56 eV (77%) too low, the 5 splittings on the surface 0.29 eV (31%) too low and the 3 recombinations 0.28 eV (22%) too high. In rev-vdW-DF2, 29 differences between them of over 0.2 eV (0.87 on average) were 58% off, and 86% had the right sign. So rev-vdW-DF2 missed our pass mark (0.2 eV and 25%, with differences under 50% off and 85% right in sign). RPBE met it. Trends between faces are barely tested. No measured case had a halogen, a precursor or a large ligand, or was on Mo or a silicide.", "Against 9 binding energies of H, O and small molecules on Ru, Rh and Ir, derived from measurements, the mean absolute error was 0.33 eV (29% of the mean size) in rev-vdW-DF2, 0.49 (43%) in r²SCAN+rVV10, 0.33 (29%) in optB88-vdW and 0.29 (25%) in RPBE. In rev-vdW-DF2, all of them were too strong. RPBE's error is mostly that of NH₃ and two alkanes, which it binds too weakly or not at all. In rev-vdW-DF2, 7 differences between them of over 0.2 eV (0.61 on average) were 25% off, and 100% had the right sign. So rev-vdW-DF2 missed our pass mark (0.2 eV and 25%, with differences under 50% off and 85% right in sign). Trends between faces are barely tested. No measured case had a halogen, a precursor or a large ligand, or was on Mo or a compound."], "this_network": {"fragments": 128, "steps": {"with a saddle": 215, "with no saddle on their lowest proposed path": 2, "with an estimated top": 2, "left out for want of a value": 1}, "layers": 12, "left_out": ["Rh(EtCp)(chd)* + O* → Rh(EtCp)* + cyclo[CH(O)CHCH2CH2CHCH]*"]}, "how_steps_are_given": "Each functional's list is the reaction energy and the barrier (electronic, in eV), and log10 of the rate constant per second at 200, 300 and 400 °C. All are for the bare face, and count from reactants that lie apart, so crowding changes them. A rate is the constant times each reactant's coverage, and a landing's is for one site at its dose's pressure. The bonds and the prefactor are rev-vdW-DF2's, and the prefactor goes with the electronic barrier at 300 °C. The lists of fastest steps rank only scissions, chosen transfers and desorption, and not additions or most other reverse steps, which may be faster.", "cycle": {"simulation": "rev-vdW-DF2's at 275 °C", "outcome": "self-limited growth", "its last cycle's balance for each Rh atom, to two figures, without traces but with side reactions, which an endless supply of gas can make huge": "Rh(EtCp)(chd)(g) + 25000 O3(g) → Rh(s) + 0.053 chd(g) + 0.65 C6H6(g) + 7.5 CO2(g) + 1.3 CO(g) + 0.14 H2(g) + 37000 O2(g) + 6.2 H2O(g)", "route": "One closed route along that cycle's net flows, for one unit of Rh. Others run beside it, so its net reaction needn't be the balance.", "net": {"reaction": "Rh(EtCp)(chd)(g) + 69/2 O3(g) → Rh(s) + 13 CO2(g) + 69/2 O2(g) + 17/2 H2O(g)", "electronic energy, and free energy at 200, 300 and 400 °C with each gas at 1 bar, in eV": {"rev-vdW-DF2": [-116.89, -130.57, -133.55, -136.45], "r²SCAN+rVV10": [-133.14, -146.83, -149.81, -152.71], "optB88-vdW": [-118.72, -132.4, -135.38, -138.29], "RPBE": [-121.72, -135.41, -138.38, -141.29]}, "agreement": "The functionals agree on the sign at 300 °C, where they differ by up to 16.26 eV, or 12% of its mean size.", "by_other_methods": {"about": "Enthalpy at 298 K, partly from measurement. The gases and the solid's free atoms are in each method, in Gaussians, with rev-vdW-DF2's vibrations. The atoms condense by their elements' measured enthalpies of sublimation (CRC Handbook, 2000), and a compound forms from its elements in rev-vdW-DF2. It has no spin–orbit coupling, whose lowering of a heavy atom would put deposition further downhill. No rate or simulation uses it. Against the tabulated enthalpies of 12 reductions of gaseous halides and oxides by H₂, the mean absolute error was 0.46 eV (20% of the mean size) in ωB97M-V, 0.55 (23%) in ωB97M(2) and 0.35 (15%) in CCSD(T). So ωB97M-V missed our pass mark (0.5 eV and 15%). On the 26 reactions by which the slabs' methods were checked, the mean absolute error was 0.72 eV (21% of the mean size) in ωB97M-V, 0.85 (25%) in ωB97M(2) and 0.32 (9.4%) in CCSD(T). On the 3 that burn ligands, the mean absolute error was 1.68 eV (2.7% of the mean size) in ωB97M-V, 1.68 (2.7%) in ωB97M(2) and 0.32 (2.1%) in CCSD(T) (on the 1 that gave a value). No scored case had Rh or Ir.", "enthalpy_at_25_°C_eV": {"CCSD(T)": -129.67, "ωB97M-V": -140.29, "ωB97M(2)": -138.5}}}, "doses": [{"dose": "Rh(EtCp)(chd)", "sum": "Rh(EtCp)(chd)(g) + 23/2 O* → Rh(s) + 2 CCHCHCHC* + 3 CO2(g) + 11/2 H2O(g)", "steps": [{"step": "Rh(EtCp)(chd)(g) → Rh(EtCp)(chd)*", "rev-vdW-DF2": [-3.63, 0.0, 3.7, 3.6, 3.6], "r²SCAN+rVV10": [-4.24, 0.0, 3.7, 3.6, 3.6], "optB88-vdW": [-3.56, 0.0, 3.7, 3.6, 3.6], "RPBE": [-0.45, 0.0, 3.6, 2.6, 2.0]}, {"step": "Rh(EtCp)(chd)* → Rh(chd)* + (EtCp)*", "note": "Its top is the highest of several saddles.", "rev-vdW-DF2": [-1.62, 0.17, 11.6, 11.9, 12.1], "r²SCAN+rVV10": [-1.68, 0.18, 11.5, 11.8, 12.0], "optB88-vdW": [-1.65, 0.09, 12.5, 12.6, 12.7], "RPBE": [-1.93, 0.08, 12.6, 12.7, 12.8], "bonds_at_the_saddle": "Rh–C 2.35 Å", "log10_prefactor": 13.4}, {"step": "Rh(chd)* → Rh(cyclo[CH2CHCHCHCHCH])* + H*", "rev-vdW-DF2": [-0.44, 0.32, 10.6, 11.0, 11.3], "r²SCAN+rVV10": [-0.55, 0.3, 10.8, 11.2, 11.5], "optB88-vdW": [-0.35, 0.41, 9.7, 10.3, 10.7], "RPBE": [-0.31, 0.42, 9.5, 10.1, 10.6], "bonds_at_the_saddle": "C–H 1.46 Å", "log10_prefactor": 13.8}, {"step": "(EtCp)* → cyclo[C(CHCH3)CHCHCHCH]* + H*", "rev-vdW-DF2": [-0.36, 0.36, 10.0, 10.5, 10.8], "r²SCAN+rVV10": [-0.47, 0.31, 10.5, 10.9, 11.2], "optB88-vdW": [-0.31, 0.44, 9.1, 9.8, 10.2], "RPBE": [-0.02, 0.5, 8.5, 9.3, 9.8], "bonds_at_the_saddle": "C–H 1.42 Å", "log10_prefactor": 13.6}, {"step": "Rh(cyclo[CH2CHCHCHCHCH])* → Rh* + cyclo[CH2CHCHCHCHCH]*", "rev-vdW-DF2": [0.07, 0.62, 6.4, 7.5, 8.3], "r²SCAN+rVV10": [0.1, 0.65, 6.0, 7.2, 8.0], "optB88-vdW": [0.05, 0.59, 6.7, 7.8, 8.5], "RPBE": [0.08, 0.61, 6.4, 7.5, 8.3], "bonds_at_the_saddle": "Rh–C 3.25 Å", "log10_prefactor": 12.9}, {"step": "cyclo[C(CHCH3)CHCHCHCH]* → cyclo[C(CHCH2)CHCHCHCH]* + H*", "rev-vdW-DF2": [-0.35, 0.35, 9.9, 10.3, 10.7], "r²SCAN+rVV10": [-0.42, 0.31, 10.3, 10.7, 11.0], "optB88-vdW": [-0.28, 0.47, 8.6, 9.3, 9.8], "RPBE": [-0.34, 0.44, 9.0, 9.6, 10.0], "bonds_at_the_saddle": "C–H 1.37 Å", "log10_prefactor": 13.4}, {"step": "cyclo[C(CHCH2)CHCHCHCH]* → cyclo[C(CHCH)CHCHCHCH]* + H*", "rev-vdW-DF2": [0.24, 0.75, 6.3, 7.5, 8.3], "r²SCAN+rVV10": [0.16, 0.74, 6.3, 7.5, 8.3], "optB88-vdW": [0.36, 0.85, 5.2, 6.5, 7.5], "RPBE": [0.54, 0.96, 4.0, 5.5, 6.6], "bonds_at_the_saddle": "C–H 1.64 Å", "log10_prefactor": 14.0}, {"step": "cyclo[C(CHCH)CHCHCHCH]* → cyclo[C(CHCH)CCHCHCH]* + H*", "rev-vdW-DF2": [-0.11, 0.56, 9.0, 9.8, 10.3], "r²SCAN+rVV10": [-0.25, 0.49, 9.7, 10.4, 10.8], "optB88-vdW": [0.03, 0.7, 7.4, 8.5, 9.2], "RPBE": [0.29, 0.95, 4.8, 6.3, 7.4], "bonds_at_the_saddle": "C–H 1.58 Å", "log10_prefactor": 14.7}, {"step": "cyclo[C(CHCH)CCHCHCH]* → cyclo[C(CCH)CCHCHCH]* + H*", "rev-vdW-DF2": [-0.21, 0.47, 9.3, 10.0, 10.5], "r²SCAN+rVV10": [-0.31, 0.43, 9.8, 10.4, 10.8], "optB88-vdW": [-0.14, 0.56, 8.4, 9.2, 9.8], "RPBE": [-0.16, 0.53, 8.7, 9.5, 10.1], "bonds_at_the_saddle": "C–H 1.56 Å", "log10_prefactor": 14.2}, {"step": "cyclo[CH2CHCHCHCHCH]* → C6H6* + H*", "rev-vdW-DF2": [-0.6, 0.38, 10.1, 10.6, 11.0], "r²SCAN+rVV10": [-0.7, 0.34, 10.5, 10.9, 11.3], "optB88-vdW": [-0.55, 0.46, 9.2, 9.8, 10.3], "RPBE": [-0.49, 0.5, 8.7, 9.5, 10.1], "bonds_at_the_saddle": "C–H 1.44 Å", "log10_prefactor": 13.9}, {"step": "C6H6* → cyclo[CCHCHCHCHCH]* + H*", "rev-vdW-DF2": [0.23, 0.89, 5.6, 7.0, 8.0], "r²SCAN+rVV10": [0.06, 0.78, 6.8, 7.9, 8.8], "optB88-vdW": [0.37, 1.05, 3.9, 5.6, 6.8], "RPBE": [0.63, 1.29, 1.4, 3.5, 5.0], "bonds_at_the_saddle": "C–H 1.58 Å", "log10_prefactor": 14.8}, {"step": "cyclo[CCHCHCHCHCH]* → cyclo[CCCHCHCHCH]* + H*", "rev-vdW-DF2": [0.13, 0.75, 6.4, 7.6, 8.4], "r²SCAN+rVV10": [0.21, 0.81, 5.8, 7.1, 8.0], "optB88-vdW": [0.15, 0.81, 5.8, 7.1, 8.0], "RPBE": [0.03, 0.79, 6.0, 7.3, 8.1], "bonds_at_the_saddle": "C–H 1.59 Å", "log10_prefactor": 14.2}, {"step": "cyclo[CCCHCHCHCH]* → cyclo[CCCCHCHCH]* + H*", "rev-vdW-DF2": [0.3, 0.93, 4.8, 6.3, 7.4], "r²SCAN+rVV10": [0.26, 0.91, 5.1, 6.6, 7.6], "optB88-vdW": [0.26, 1.0, 4.1, 5.7, 6.9], "RPBE": [0.07, 1.04, 3.7, 5.4, 6.6], "bonds_at_the_saddle": "C–H 1.70 Å", "log10_prefactor": 14.5}, {"step": "cyclo[CCCCHCHCH]* → CCHCHCHCC*", "rev-vdW-DF2": [-0.63, 0.52, 7.7, 8.6, 9.2], "r²SCAN+rVV10": [-0.79, 0.48, 8.1, 8.9, 9.5], "optB88-vdW": [-0.44, 0.64, 6.4, 7.5, 8.3], "RPBE": [-0.25, 0.76, 5.2, 6.5, 7.4], "bonds_at_the_saddle": "C–C 1.87 Å", "log10_prefactor": 13.2}, {"step": "Rh* → Rh(s)", "reaction_energy_eV": {"rev-vdW-DF2": -0.4, "r²SCAN+rVV10": -0.39, "optB88-vdW": -0.38, "RPBE": -0.34}}, {"step": "cyclo[C(CCH)CCHCHCH]* + O* → cyclo[C(CCHO)CCHCHCH]*", "rev-vdW-DF2": [0.21, 1.53, -3.3, -0.4, 1.6], "r²SCAN+rVV10": [0.19, 1.64, -4.5, -1.4, 0.8], "optB88-vdW": [0.2, 1.51, -3.1, -0.3, 1.7], "RPBE": [0.27, 1.55, -3.5, -0.6, 1.4], "bonds_at_the_saddle": "O–C 2.05 Å", "log10_prefactor": 13.0}, {"step": "cyclo[C(CCHO)CCHCHCH]* → cyclo[C(CCO)CCHCHCH]* + H*", "rev-vdW-DF2": [-0.05, 0.7, 7.4, 8.5, 9.3], "r²SCAN+rVV10": [-0.04, 0.71, 7.3, 8.4, 9.2], "optB88-vdW": [-0.02, 0.75, 6.9, 8.1, 8.9], "RPBE": [-0.17, 0.74, 7.0, 8.1, 9.0], "bonds_at_the_saddle": "C–H 1.68 Å", "log10_prefactor": 14.7}, {"step": "cyclo[C(CCO)CCHCHCH]* → cyclo[C(C)CCHCHCH]* + CO*", "rev-vdW-DF2": [-0.69, 0.37, 9.4, 10.0, 10.5], "r²SCAN+rVV10": [-0.76, 0.37, 9.4, 10.0, 10.5], "optB88-vdW": [-0.7, 0.41, 9.0, 9.7, 10.2], "RPBE": [-0.91, 0.36, 9.5, 10.1, 10.6], "bonds_at_the_saddle": "C–C 1.85 Å", "log10_prefactor": 13.3}, {"step": "cyclo[C(C)CCHCHCH]* → CCHCHCHCC*", "rev-vdW-DF2": [-0.44, 0.71, 6.2, 7.4, 8.3], "r²SCAN+rVV10": [-0.43, 0.74, 5.8, 7.2, 8.1], "optB88-vdW": [-0.44, 0.74, 5.8, 7.2, 8.1], "RPBE": [-0.54, 0.72, 6.0, 7.3, 8.3], "bonds_at_the_saddle": "C–C 2.00 Å", "log10_prefactor": 13.7}, {"step": "CCHCHCHCC* → CCHCHCHC* + C*", "times": "2", "rev-vdW-DF2": [-0.65, 1.23, 0.7, 2.9, 4.5], "r²SCAN+rVV10": [-0.75, 1.29, 0.1, 2.5, 4.1], "optB88-vdW": [-0.59, 1.25, 0.5, 2.8, 4.4], "RPBE": [-0.55, 1.14, 1.6, 3.7, 5.2], "bonds_at_the_saddle": "C–C 1.97 Å", "log10_prefactor": 13.8}, {"step": "C* + O* → CO*", "times": "2", "rev-vdW-DF2": [-0.45, 1.25, -0.7, 1.6, 3.3], "r²SCAN+rVV10": [-0.34, 1.33, -1.5, 1.0, 2.7], "optB88-vdW": [-0.59, 1.19, 0.0, 2.2, 3.7], "RPBE": [-0.75, 1.32, -1.4, 1.0, 2.8], "bonds_at_the_saddle": "C–O 2.04 Å", "log10_prefactor": 12.7}, {"step": "CO* + O* → CO2*", "times": "3", "rev-vdW-DF2": [0.62, 1.23, -1.0, 1.3, 2.9], "r²SCAN+rVV10": [0.47, 1.14, -0.1, 2.0, 3.5], "optB88-vdW": [0.7, 1.29, -1.7, 0.7, 2.4], "RPBE": [1.05, 1.63, -5.2, -2.2, -0.1], "bonds_at_the_saddle": "C–O 1.89 Å", "log10_prefactor": 12.1}, {"step": "CO2* → CO2(g)", "times": "3", "rev-vdW-DF2": [0.69, 0.69, 9.2, 10.5, 11.4], "r²SCAN+rVV10": [1.05, 1.05, 5.5, 7.4, 8.7], "optB88-vdW": [0.61, 0.61, 10.0, 11.2, 11.9], "RPBE": [-0.37, 0.0, 13.0, 13.1, 13.1], "log10_prefactor": 16.6}, {"step": "H* + O* → OH*", "times": "11", "rev-vdW-DF2": [-0.11, 0.82, 5.0, 6.4, 7.4], "r²SCAN+rVV10": [-0.13, 0.86, 4.5, 6.1, 7.1], "optB88-vdW": [-0.13, 0.88, 4.3, 5.9, 7.0], "RPBE": [-0.14, 0.95, 3.6, 5.3, 6.5], "bonds_at_the_saddle": "O–H 1.46 Å", "log10_prefactor": 13.6}, {"step": "2 OH* → H2O* + O*", "times": "11/2", "rev-vdW-DF2": [0.6, 0.68, 6.3, 7.4, 8.1], "r²SCAN+rVV10": [0.72, 0.75, 5.6, 6.7, 7.6], "optB88-vdW": [0.62, 0.68, 6.3, 7.3, 8.1], "RPBE": [0.54, 0.8, 5.0, 6.3, 7.2], "bonds_at_the_saddle": "O–H 1.30 Å, H–O 1.16 Å", "log10_prefactor": 13.3}, {"step": "H2O* → H2O(g)", "times": "11/2", "rev-vdW-DF2": [0.65, 0.65, 8.3, 9.4, 10.0], "r²SCAN+rVV10": [0.8, 0.8, 6.8, 8.1, 8.9], "optB88-vdW": [0.65, 0.65, 8.3, 9.3, 10.0], "RPBE": [0.23, 0.23, 12.8, 13.0, 13.1], "log10_prefactor": 15.1}]}, {"dose": "O3", "sum": "2 CCHCHCHC* + 69/2 O3(g) → 10 CO2(g) + 69/2 O2(g) + 3 H2O(g) + 23/2 O*", "steps": [{"step": "CCHCHCHC* → CHCHC* + CHC*", "times": "2", "rev-vdW-DF2": [-0.08, 1.17, 1.4, 3.5, 5.0], "r²SCAN+rVV10": [-0.24, 1.15, 1.6, 3.7, 5.1], "optB88-vdW": [-0.01, 1.24, 0.7, 2.9, 4.4], "RPBE": [-0.09, 1.22, 0.9, 3.0, 4.6], "bonds_at_the_saddle": "C–C 2.01 Å", "log10_prefactor": 13.8}, {"step": "O3(g) → O3*", "times": "69/2", "rev-vdW-DF2": [-3.05, 0.0, 5.1, 5.0, 5.0], "r²SCAN+rVV10": [-3.37, 0.0, 5.1, 5.0, 5.0], "optB88-vdW": [-3.12, 0.0, 5.1, 5.0, 5.0], "RPBE": [-2.37, 0.0, 5.1, 5.0, 5.0]}, {"step": "O3* → O2* + O*, with no saddle by assumption", "times": "69/2", "note": "Many starts of O3* fell apart as they relaxed on the learned potential PET-MAD, so the simulation lets it split and rejoin with no saddle, beside any path that has one. DFT didn't test that.", "reaction_energy_eV": {"rev-vdW-DF2": -2.81, "r²SCAN+rVV10": -2.96, "optB88-vdW": -2.83, "RPBE": -2.73}}, {"step": "CHCHC* + O* → CHCHCO*", "times": "2", "rev-vdW-DF2": [0.47, 1.35, -1.5, 0.9, 2.7], "r²SCAN+rVV10": [0.49, 1.38, -1.9, 0.7, 2.5], "optB88-vdW": [0.41, 1.37, -1.8, 0.7, 2.5], "RPBE": [0.44, 1.55, -3.6, -0.8, 1.2], "bonds_at_the_saddle": "C–O 1.95 Å", "log10_prefactor": 12.8}, {"step": "CHCHCO* → C2H2* + CO*", "times": "2", "rev-vdW-DF2": [-1.02, 0.44, 9.1, 9.8, 10.4], "r²SCAN+rVV10": [-1.07, 0.43, 9.2, 9.9, 10.5], "optB88-vdW": [-0.97, 0.51, 8.3, 9.2, 9.9], "RPBE": [-1.09, 0.49, 8.6, 9.4, 10.0], "bonds_at_the_saddle": "C–C 1.77 Å", "log10_prefactor": 13.7}, {"step": "C2H2* → CHC* + H*", "times": "2", "rev-vdW-DF2": [-0.43, 0.21, 12.4, 12.6, 12.7], "r²SCAN+rVV10": [-0.5, 0.18, 12.7, 12.8, 12.9], "optB88-vdW": [-0.37, 0.28, 11.5, 11.9, 12.1], "RPBE": [-0.44, 0.2, 12.4, 12.6, 12.7], "bonds_at_the_saddle": "C–H 1.55 Å", "log10_prefactor": 14.4}, {"step": "CHC* + O* → CHCO*", "times": "4", "rev-vdW-DF2": [0.33, 1.75, -5.6, -2.4, -0.1], "r²SCAN+rVV10": [0.32, 1.8, -6.2, -2.8, -0.5], "optB88-vdW": [0.32, 1.77, -5.8, -2.5, -0.2], "RPBE": [0.39, 1.92, -7.5, -3.9, -1.4], "bonds_at_the_saddle": "C–O 1.99 Å", "log10_prefactor": 13.0}, {"step": "CHCO* → CO* + CH*", "times": "4", "rev-vdW-DF2": [-0.8, 0.64, 7.1, 8.3, 9.1], "r²SCAN+rVV10": [-0.82, 0.8, 5.5, 6.9, 8.0], "optB88-vdW": [-0.8, 0.64, 7.1, 8.3, 9.1], "RPBE": [-1.05, 0.3, 10.8, 11.3, 11.7], "bonds_at_the_saddle": "C–C 1.64 Å", "log10_prefactor": 13.9}, {"step": "O2* → O2(g)", "times": "69/2", "rev-vdW-DF2": [2.22, 2.22, -6.6, -2.6, 0.2], "r²SCAN+rVV10": [2.15, 2.15, -5.9, -2.0, 0.7], "optB88-vdW": [2.24, 2.24, -6.9, -2.8, 0.0], "RPBE": [1.64, 1.64, -0.4, 2.5, 4.5], "log10_prefactor": 16.9}, {"step": "CH* + O* → HCO*", "times": "4", "rev-vdW-DF2": [0.38, 1.07, 1.2, 3.2, 4.6], "r²SCAN+rVV10": [0.35, 1.11, 0.8, 2.8, 4.3], "optB88-vdW": [0.37, 1.05, 1.4, 3.3, 4.7], "RPBE": [0.5, 1.2, -0.2, 2.0, 3.6], "bonds_at_the_saddle": "C–O 1.87 Å", "log10_prefactor": 12.6}, {"step": "HCO* → CO* + H*", "times": "4", "rev-vdW-DF2": [-0.99, 0.09, 13.0, 13.1, 13.1], "r²SCAN+rVV10": [-0.93, 0.09, 13.0, 13.1, 13.1], "optB88-vdW": [-1.05, 0.11, 12.9, 13.0, 13.1], "RPBE": [-1.36, 0.05, 13.0, 13.1, 13.1], "bonds_at_the_saddle": "C–H 1.42 Å", "log10_prefactor": 13.9}, {"step": "CO* + O* → CO2*", "times": "10", "values": "as above"}, {"step": "CO2* → CO2(g)", "times": "10", "values": "as above"}, {"step": "H* + O* → OH*", "times": "3", "values": "as above"}, {"step": "OH* + H* → H2O*", "times": "3", "rev-vdW-DF2": [0.49, 1.13, 2.1, 4.1, 5.5], "r²SCAN+rVV10": [0.58, 1.23, 1.0, 3.2, 4.7], "optB88-vdW": [0.49, 1.18, 1.5, 3.6, 5.1], "RPBE": [0.4, 1.26, 0.7, 2.9, 4.5], "bonds_at_the_saddle": "O–H 1.38 Å", "log10_prefactor": 14.0}, {"step": "H2O* → H2O(g)", "times": "3", "values": "as above"}]}]}, "competing_reactions": {"fastest_steps_of_each_reactant_and_ligand": {"Rh(EtCp)(chd)*": [{"step": "Rh(EtCp)(chd)* → Rh(EtCp)* + chd*", "note": "Its top is the highest of several saddles.", "rev-vdW-DF2": [-1.78, 0.13, 12.4, 12.6, 12.8], "r²SCAN+rVV10": [-1.86, 0.15, 12.2, 12.5, 12.7], "optB88-vdW": [-1.83, 0.06, 13.0, 13.1, 13.1], "RPBE": [-2.2, 0.04, 13.0, 13.1, 13.1], "bonds_at_the_saddle": "Rh–C 2.62 Å", "log10_prefactor": 13.8}, {"step": "Rh(EtCp)(chd)* → Rh(chd)* + (EtCp)*", "values": "as above"}, {"step": "Rh(EtCp)(chd)* → Rh(cyclo[CH2CHCHCHCHCH])(EtCp)* + H*", "note": "In DFT further bonds parted beyond its top.", "rev-vdW-DF2": [-1.68, 0.55, 8.8, 9.6, 10.2], "r²SCAN+rVV10": [-1.86, 0.56, 8.7, 9.5, 10.1], "optB88-vdW": [-1.62, 0.63, 7.9, 8.8, 9.5], "RPBE": [-1.75, 0.62, 8.0, 8.9, 9.6], "bonds_at_the_saddle": "C–H 1.51 Å", "log10_prefactor": 14.4}, {"step": "Rh(EtCp)(chd)* → Rh(EtCp)(chd)(g)", "rev-vdW-DF2": [3.63, 3.63, -20.8, -13.9, -9.1], "r²SCAN+rVV10": [4.24, 4.24, -27.3, -19.2, -13.6], "optB88-vdW": [3.56, 3.56, -20.1, -13.3, -8.6], "RPBE": [0.45, 0.45, 13.0, 13.1, 13.1], "log10_prefactor": 18.0}], "O3*": [{"step": "O3* → O2* + O*", "note": "Its lowest proposed path had no saddle. Any further barrier is the height of a pose on that path over the lowest one.", "rev-vdW-DF2": [-2.81, 0.03, 11.3, 11.3, 11.4], "r²SCAN+rVV10": [-2.96, 0.0, 13.0, 13.1, 12.9], "optB88-vdW": [-2.83, 0.03, 11.2, 11.3, 11.3], "RPBE": [-2.73, 0.51, 6.2, 7.2, 7.8], "log10_prefactor": 11.6}, {"step": "O3* → O3(g)", "rev-vdW-DF2": [3.05, 3.05, -16.2, -10.7, -6.8], "r²SCAN+rVV10": [3.37, 3.37, -19.6, -13.5, -9.2], "optB88-vdW": [3.12, 3.12, -17.0, -11.4, -7.4], "RPBE": [2.37, 2.37, -9.0, -4.7, -1.8], "log10_prefactor": 16.1}], "(EtCp)*": [{"step": "(EtCp)* → cyclo[C(CHCH3)CHCHCHCH]* + H*", "values": "as above"}, {"step": "(EtCp)* + O* → cyclo[C(CHCH3)CHCHCHCH]* + OH*", "rev-vdW-DF2": [-0.47, 1.08, 2.2, 4.0, 5.3], "r²SCAN+rVV10": [-0.61, 1.09, 2.1, 3.9, 5.2], "optB88-vdW": [-0.44, 1.12, 1.8, 3.6, 5.0], "RPBE": [-0.16, 1.38, -1.0, 1.3, 3.0], "bonds_at_the_saddle": "C–H 1.38 Å, H–O 1.36 Å", "log10_prefactor": 13.5}], "chd*": [{"step": "chd* → cyclo[CH2CHCHCHCHCH]* + H*", "rev-vdW-DF2": [-0.32, 0.42, 9.5, 10.1, 10.5], "r²SCAN+rVV10": [-0.4, 0.4, 9.8, 10.3, 10.6], "optB88-vdW": [-0.24, 0.52, 8.5, 9.2, 9.7], "RPBE": [-0.09, 0.6, 7.6, 8.5, 9.1], "bonds_at_the_saddle": "C–H 1.46 Å", "log10_prefactor": 13.8}, {"step": "chd* → chd(g)", "rev-vdW-DF2": [2.94, 2.94, -13.0, -7.6, -3.9], "r²SCAN+rVV10": [3.33, 3.33, -17.1, -11.1, -6.8], "optB88-vdW": [2.88, 2.88, -12.4, -7.2, -3.5], "RPBE": [1.52, 1.52, 2.1, 4.8, 6.7], "log10_prefactor": 18.2}]}, "the_precursor_alone": {"about": "One dose and purge of the precursor on the clean face at 400 °C, in rev-vdW-DF2's simulation.", "gases_given_off_less_taken_up_per_nm2": {"H2(g)": 9.4, "Rh(EtCp)(chd)(g)": -1.9, "C6H6(g)": 0.62, "chd(g)": 0.16, "cyclo[C(CHCH3)CHCHCHCH](g)": 0.13}, "left_on_each_nm2": {"CCHCHCC*": 3.3, "C*": 0.63, "CCHCC*": 0.26, "CCHC*": 0.17, "C2*": 0.14}, "one_of_its_routes": "Rh(EtCp)(chd)(g) → Rh(s) + C6H6(g) + 7/5 CCHCHCC* + 41/10 H2(g)", "steps": [{"step": "Rh(EtCp)(chd)(g) → Rh(EtCp)(chd)*", "values": "as above"}, {"step": "Rh(EtCp)(chd)* → Rh(EtCp)* + chd*", "values": "as above"}, {"step": "Rh(EtCp)* → Rh(cyclo[C(CHCH3)CHCHCHCH])* + H*", "rev-vdW-DF2": [-0.35, 0.57, 8.2, 9.1, 9.7], "r²SCAN+rVV10": [-0.44, 0.57, 8.2, 9.0, 9.6], "optB88-vdW": [-0.27, 0.65, 7.4, 8.3, 9.1], "RPBE": [-0.13, 0.58, 8.1, 8.9, 9.6], "bonds_at_the_saddle": "C–H 1.43 Å", "log10_prefactor": 14.0}, {"step": "Rh(cyclo[C(CHCH3)CHCHCHCH])* → Rh* + cyclo[C(CHCH3)CHCHCHCH]*", "rev-vdW-DF2": [0.1, 0.47, 8.1, 9.0, 9.6], "r²SCAN+rVV10": [0.11, 0.48, 8.1, 8.9, 9.5], "optB88-vdW": [0.07, 0.46, 8.3, 9.1, 9.7], "RPBE": [0.23, 0.53, 7.5, 8.5, 9.1], "bonds_at_the_saddle": "Rh–C 2.89 Å", "log10_prefactor": 13.2}, {"step": "cyclo[C(CHCH3)CHCHCHCH]* → cyclo[C(CHCH2)CHCHCHCH]* + H*", "values": "as above"}, {"step": "cyclo[C(CHCH2)CHCHCHCH]* → cyclo[C(CHCH)CHCHCHCH]* + H*", "values": "as above"}, {"step": "cyclo[C(CHCH)CHCHCHCH]* → cyclo[C(CHCH)CCHCHCH]* + H*", "values": "as above"}, {"step": "chd* → cyclo[CH2CHCHCHCHCH]* + H*", "values": "as above"}, {"step": "cyclo[C(CHCH)CCHCHCH]* → cyclo[C(CHC)CCHCHCH]* + H*", "rev-vdW-DF2": [-0.07, 0.6, 7.8, 8.8, 9.5], "r²SCAN+rVV10": [-0.16, 0.6, 7.9, 8.8, 9.5], "optB88-vdW": [-0.02, 0.67, 7.1, 8.2, 8.9], "RPBE": [-0.14, 0.54, 8.5, 9.3, 9.9], "bonds_at_the_saddle": "C–H 1.60 Å", "log10_prefactor": 14.0}, {"step": "cyclo[CH2CHCHCHCHCH]* → C6H6* + H*", "values": "as above"}, {"step": "cyclo[C(CHC)CCHCHCH]* → cyclo[C(CHC)CCCHCH]* + H*", "rev-vdW-DF2": [0.11, 0.68, 7.3, 8.3, 9.1], "r²SCAN+rVV10": [0.11, 0.73, 6.8, 7.9, 8.7], "optB88-vdW": [0.16, 0.75, 6.5, 7.7, 8.5], "RPBE": [0.15, 0.73, 6.7, 7.9, 8.7], "bonds_at_the_saddle": "C–H 1.57 Å", "log10_prefactor": 14.3}, {"step": "cyclo[C(CHC)CCCHCH]* → CCHCHC(C)CHC*", "rev-vdW-DF2": [-0.38, 0.5, 8.5, 9.3, 9.9], "r²SCAN+rVV10": [-0.46, 0.55, 8.0, 8.9, 9.5], "optB88-vdW": [-0.39, 0.56, 7.9, 8.8, 9.5], "RPBE": [-0.37, 0.55, 8.0, 8.9, 9.5], "bonds_at_the_saddle": "C–C 1.86 Å", "log10_prefactor": 13.7}, {"step": "CCHCHC(C)CHC* → CCHCHCC* + CHC*", "rev-vdW-DF2": [-0.45, 1.13, 2.1, 4.1, 5.5], "r²SCAN+rVV10": [-0.55, 1.18, 1.5, 3.6, 5.1], "optB88-vdW": [-0.35, 1.21, 1.1, 3.3, 4.8], "RPBE": [-0.42, 1.2, 1.3, 3.4, 4.9], "bonds_at_the_saddle": "C–C 2.04 Å", "log10_prefactor": 14.0}, {"step": "C6H6* → C6H6(g)", "rev-vdW-DF2": [2.54, 2.54, -9.5, -4.9, -1.7], "r²SCAN+rVV10": [2.94, 2.94, -13.8, -8.4, -4.6], "optB88-vdW": [2.4, 2.4, -8.0, -3.7, -0.6], "RPBE": [0.98, 0.98, 7.2, 8.9, 10.1], "log10_prefactor": 17.5}, {"step": "CHC* → C2* + H*", "times": "3/5", "rev-vdW-DF2": [0.39, 1.05, 3.4, 5.1, 6.4], "r²SCAN+rVV10": [0.32, 1.05, 3.4, 5.2, 6.4], "optB88-vdW": [0.44, 1.11, 2.7, 4.6, 5.9], "RPBE": [0.48, 1.13, 2.5, 4.5, 5.8], "bonds_at_the_saddle": "C–H 1.56 Å", "log10_prefactor": 14.4}, {"step": "C2* → 2 C*", "times": "3/5", "rev-vdW-DF2": [-0.57, 1.45, -1.9, 0.8, 2.6], "r²SCAN+rVV10": [-0.72, 1.53, -2.7, 0.1, 2.0], "optB88-vdW": [-0.42, 1.48, -2.2, 0.5, 2.3], "RPBE": [-0.5, 1.4, -1.4, 1.2, 2.9], "bonds_at_the_saddle": "C–C 1.93 Å", "log10_prefactor": 13.5}, {"step": "CHC* + C* → CCHC*", "times": "2/5", "rev-vdW-DF2": [0.89, 1.95, -7.6, -3.9, -1.4], "r²SCAN+rVV10": [1.07, 2.07, -8.8, -5.0, -2.3], "optB88-vdW": [0.8, 2.01, -8.2, -4.4, -1.8], "RPBE": [0.83, 1.99, -8.0, -4.3, -1.7], "bonds_at_the_saddle": "C–C 1.80 Å", "log10_prefactor": 13.2}, {"step": "CCHC* + C* → CCHCC*", "times": "2/5", "rev-vdW-DF2": [0.58, 1.49, -2.5, 0.2, 2.2], "r²SCAN+rVV10": [0.74, 1.67, -4.4, -1.3, 0.8], "optB88-vdW": [0.57, 1.51, -2.7, 0.1, 2.0], "RPBE": [0.64, 1.52, -2.8, 0.0, 2.0], "bonds_at_the_saddle": "C–C 1.96 Å", "log10_prefactor": 13.3}, {"step": "CCHCC* + H* → CCHCHC*", "times": "2/5", "rev-vdW-DF2": [-0.57, 0.58, 6.7, 7.8, 8.6], "r²SCAN+rVV10": [-0.58, 0.64, 6.1, 7.3, 8.2], "optB88-vdW": [-0.7, 0.6, 6.5, 7.7, 8.5], "RPBE": [-0.71, 0.6, 6.6, 7.7, 8.5], "bonds_at_the_saddle": "C–H 1.64 Å", "log10_prefactor": 13.0}, {"step": "CCHCHC* + C* → CCHCHCC*", "times": "2/5", "rev-vdW-DF2": [0.3, 1.61, -3.7, -0.7, 1.4], "r²SCAN+rVV10": [0.46, 1.79, -5.6, -2.3, 0.0], "optB88-vdW": [0.18, 1.58, -3.4, -0.5, 1.6], "RPBE": [0.21, 1.61, -3.7, -0.7, 1.4], "bonds_at_the_saddle": "C–C 2.03 Å", "log10_prefactor": 13.4}, {"step": "2 H* → H2*, with no saddle by assumption", "times": "41/10", "note": "Many starts of H2* fell apart as they relaxed on the learned potential PET-MAD, so the simulation lets it split and rejoin with no saddle, beside any path that has one. DFT didn't test that.", "reaction_energy_eV": {"rev-vdW-DF2": 0.54, "r²SCAN+rVV10": 0.6, "optB88-vdW": 0.52, "RPBE": 0.48}}, {"step": "H2* → H2(g)", "times": "41/10", "rev-vdW-DF2": [0.59, 0.59, 8.3, 9.3, 10.0], "r²SCAN+rVV10": [0.75, 0.75, 6.5, 7.8, 8.7], "optB88-vdW": [0.52, 0.52, 9.0, 9.8, 10.4], "RPBE": [0.38, 0.38, 10.5, 11.1, 11.5], "log10_prefactor": 14.4}, {"step": "Rh* → Rh(s)", "values": "as above"}]}, "by_thermodynamics": {"about": "Each reactant's most favourable overall reaction by itself or with the film, whatever its rate, among the calculated solids and this network's gases, by rev-vdW-DF2's free energy at 300 °C.", "Rh(EtCp)(chd)": {"reaction": "Rh(EtCp)(chd)(g) → Rh(s) + 35/4 C(s) + 17/4 CH4(g)", "electronic energy, and free energy at 200, 300 and 400 °C with each gas at 1 bar, in eV": {"rev-vdW-DF2": [-5.1, -7.24, -7.64, -8.02], "r²SCAN+rVV10": [-5.25, -7.4, -7.79, -8.17], "optB88-vdW": [-5.29, -7.44, -7.83, -8.21], "RPBE": [-4.25, -6.39, -6.79, -7.17]}, "agreement": "The functionals agree on the sign at 300 °C, where they differ by up to 1.04 eV, or 14% of its mean size."}, "O3": {"reaction": "3/2 Rh(s) + O3(g) → 3/2 RhO2(s)", "electronic energy, and free energy at 200, 300 and 400 °C with each gas at 1 bar, in eV": {"rev-vdW-DF2": [-5.55, -4.43, -4.21, -3.99], "r²SCAN+rVV10": [-6.35, -5.22, -5.01, -4.79], "optB88-vdW": [-5.94, -4.82, -4.6, -4.38], "RPBE": [-4.22, -3.1, -2.88, -2.67]}, "agreement": "The functionals agree on the sign at 300 °C, where they differ by up to 2.13 eV, or 51% of its mean size."}}, "decomposition_in_the_gas": {"method": "Single points in Gaussian bases in our DFT code, on PBE0-D3(BJ) structures, for the single steps that a search with the learned potential OrbMol-v2 found likeliest. Saddles have transition-state theory's rates, and bonds that break without one a ceiling, from rejoining at every collision. The rates are for 10 Pa of the vapour in 100 Pa of N2, and are forward ones alone, so less is lost where the products rejoin. Surfaces, chains and routes of several steps aren't counted, and can be far faster. Against 5 measured rates of silanes' and aluminium alkyls' eliminations at high pressure, the rates were off by a mean factor of 18.1 in ωB97M-V, 19.8 in PBE0-D3(BJ) and 86.0 in r²SCAN-D4. As free-energy barriers, in ωB97M-V, 8 differences between them of over 0.2 eV (0.68 on average) were 29% off, and 100% had the right sign. So ωB97M-V missed our pass mark (tenfold, with differences under 50% off and 85% right in sign). No transition metal's rate was checked, nor the slowing at low pressure. These rates aren't in the simulation.", "Rh(EtCp)(chd)": {"fastest_at_400_°C": "Rh(EtCp)(chd) → Rh(EtCp) + chd", "doubts": ["A cyclic diene can pass its hydrogens to the metal and on to another ligand, or lose them as H2, in several steps, which the total lacks.", "Some of these results are doubtful; see the notes after them."], "log10 of a ceiling on the calculated channels' forward rate per second at 200, 300 and 400 °C": {"ωB97M-V": [-13.1, -7.1, -2.9], "PBE0-D3(BJ)": [-15.3, -8.9, -4.4], "r²SCAN-D4": [-17.5, -10.7, -6.0], "ωB97M(2)": [-20.3, -13.0, -7.9], "CCSD(T)": [-18.8, -11.8, -6.9]}, "notes_on_the_results": {"doubts": ["The fastest channel, Rh(EtCp)(chd) → Rh(EtCp) + chd, needs a change of spin, so its real rate may be lower by many powers of ten.", "ωB97M-V's energy of Rh(EtCp)(chd) → Rh(EtCp) + chd is 52 kJ/mol below CCSD(T)'s 373 (both electronic), so the main value is unsure."]}}, "O3": {"fastest_at_400_°C": "O3 → O2 + O", "log10 of a ceiling on the calculated channels' forward rate per second at 200, 300 and 400 °C": {"ωB97M-V": [0.5, 1.8, 2.7], "PBE0-D3(BJ)": [0.5, 1.8, 2.7], "r²SCAN-D4": [-1.4, 0.2, 1.4], "ωB97M(2)": [0.3, 1.6, 2.5], "CCSD(T)": [-1.6, 0.1, 1.3]}}}}, "simulated_growth": {"about": "Simulated every 25 °C. Growth is the metal's atoms a nm² in the last cycle, and counts from 0.15. It's unlimited, as in chemical vapour deposition, if it's over 30 or if a dose of the precursor by itself still deposits over a quarter as much after 200 to 1,900 s of it, on the shared steps, which lack any traps or routes that this cycle's add. That deposit may then still be changing, by tenfold or more. What one reactant deposits otherwise is named at about that share, and etching is a net loss of the metal. Such rates assume an endless supply of gas. Self-limited growth needn't be saturated, since the cycle may clear the residues that stop a reactant by itself. A window is where growth is self-limited, the metal's share of the deposit is within 9 at.% of the film's, the precursor doesn't go on depositing with its residues, and no foreign solid is named. One is named only if it's favoured at the end of every dose (in unlimited growth, of the precursor's), among the elements and the incomplete set of compounds, nearly all binary, that were calculated. The face also has to hold over one atom a nm² of each of its foreign elements, even if only in whole ligands, so a solid may be favoured within a window too. Of several, the one that gains most for each of its atoms is named, though another may be more stable. Where the cycles swing, and no solid passes that test in all of them, one that passes it in over half of them is named. Wherever growth passed those tests as self-limited, up to five cycles were also run with the precursor's dose 100 times as long, and likewise with that of any co-reactant with Al or Zn. The precursor's part of a deposit is its metal, and that co-reactant's is all the rest. Unless that part was then under 4.5 atoms a nm², or under 7.5 times the usual growth, whole runs followed with the dose 10 and 100 times as long, and one that swings gives its mean. A rise from one length to the next is steep if each usual dose's length adds over 0.15 atoms a nm², and over a quarter of the usual growth. Growth doesn't count as self-limited where that part passes 45 atoms a nm² (80 for the precursor on a metal, with a co-reactant of Si or B, or with one of Al or Zn where the precursor alone deposits under 0.15) with or after a steep rise, even if it then levels off. Where the hundredfold dose gave under 45, but over 13.5 and over 22.5 times the usual growth, a dose 1,000 times as long was run too, which counts only if its own rise is steep. All those runs start from the clean face, which a longer dose can poison sooner, so a rise can be missed. The amounts are given up to 400 °C, and not for the further runs. All four functionals put every checked deposition from a halide, a carbonyl or RuO4 too far uphill, by about half of its enthalpy's mean size, so a lack of growth, or etching, may be false even where they agree.", "doubt": "At 125 to 175 °C in RPBE the deposit rises in step with the precursor's dose, though the precursor alone deposits almost nothing. That run has only the shared steps, and may crowd the precursor's own O, N or Si differently, so either result may be false. In the model all sites are alike, and each fragment and top has the best place that was found, so on this face every site can act as the step's edge, and the terraces have no paths of their own. As the precursor lands, a ligand already lets go of much of its hold on the metal, so its binding includes that, and its first barriers aren't those of the whole molecule. Whether a search finds such a form is partly chance, and can make similar precursors' binding differ by over 2 eV. The precursor's carbon has no sink in the model's main runs, so any that stays shuts the face, and limits the growth by assumption. A lack of deposition by the precursor alone, or a window's upper end, is therefore no sign that it's stable. In the other limit, if its carbon can also become graphite with no barrier, which may be too easy, the precursor alone first goes on depositing at 275 °C in rev-vdW-DF2. Only bare C atoms and chains become graphite, so any other fragments can jam the face, and delay that by over 100 K. RhO2 leaves as fast as its vapour pressure in the model allows at 375 to 650 °C in RPBE. That rate is an upper bound, and the pressure can be several powers of ten off, so any etching, onset or end of growth there is unsure. At 150 °C in rev-vdW-DF2; 175 °C in optB88-vdW the cycles don't settle, but swing, and their mean is given. Such swings need the model's uniform layer, and may not be real. Up to 400 °C the film is etched as RhO2 in only some functionals (400 °C in RPBE), so that may be their error. At 400 °C that gas's vapour pressure is about 1e-16 Pa in rev-vdW-DF2, 1e-21 Pa in r²SCAN+rVV10, 1e-17 Pa in optB88-vdW and 1e-4 Pa in RPBE. In rev-vdW-DF2 at 50 to 250 and 325 to 650 °C the cycles leave over 1.5 units of adsorbed oxide on each nm². It's crowded by its footprint, a rough rule on which the growth can depend strongly. Near or below the simulated amounts of O*, DFT's layers rebuild the face or react, so their saturation is unsure, and a real face may go on reacting.", "rev-vdW-DF2": {"outcomes": {"50 to 125 °C": "no growth of Rh, with solid RhO2 favoured", "150 to 650 °C": "self-limited growth"}, "°C": [100, 150, 200, 250, 300, 350, 400], "Rh in a cycle": [0, 1.0, 2.5, 2.4, 2.7, 1.9, 2.1], "Rh from the precursor alone, with no sink for its carbon": [0, 0, 0, 0, 0, 0, 0], "Rh from the precursor alone, if its residues can form solids, and its carbon graphite, with no barrier": [0, 0, 0, 0.0068, 2.9, 3.6, 8.0], "where_the_layer_swings_from_cycle_to_cycle_so_that_the_last_ones'_mean_is_given": "150 °C", "C left in broken ligands by its first dose": [20, 20, 20, 19, 18, 18, 19], "at_125_°C_where_the_cycles_give_no_growth": {"left_on_each_nm2": {"O*": 6.3, "RhO2*": 3.2, "CCHCHC(C)CHC*": 2.7, "CHCHO*": 0.1}, "most_limiting_step": "2 O* → O2*, in the dose and purge of O3. Its barrier on the bare face is 2.68 eV. Made ten times faster both ways, it raises the growth a few cycles later from 0.0021 to 0.008, the most of 29 tried that pile up no residue. Over the last 20 of 200 more cycles the mean growth is 0.013 with that haste, and 0.0023 without."}}, "r²SCAN+rVV10": {"outcomes": {"50 to 175 °C": "no growth of Rh, with solid RhO2 favoured", "200 to 650 °C": "self-limited growth"}, "°C": [100, 150, 200, 250, 300, 350, 400], "Rh in a cycle": [0, 0, 2.5, 2.2, 2.7, 2.9, 2.7], "Rh from the precursor alone, with no sink for its carbon": [0, 0, 0, 0, 0, 0, 0], "Rh from the precursor alone, if its residues can form solids, and its carbon graphite, with no barrier": [0, 0, 0.0069, 0, 3.1, 3.1, 4.5], "C left in broken ligands by its first dose": [20, 20, 20, 20, 20, 19, 19], "at_175_°C_where_the_cycles_give_no_growth": {"left_on_each_nm2": {"O*": 22, "CCHCHC(C)CHC*": 2.0, "CCHCHCHC*": 1.5, "RhO2*": 0.099}, "most_limiting_step": "None was confirmed. Making CCHCHC(C)CHC* → CCHCHCC* + CHC* ten times faster both ways raises the growth a few cycles later from 0.0068 to 0.03, the most of 38 tried that pile up no residue, but that gain fades. Over the last 20 of 200 more cycles the mean growth is 4.1e-08 with that haste, and 0.0039 without. No other step was followed so long."}}, "optB88-vdW": {"outcomes": {"50 to 150 °C": "no growth of Rh, with solid RhO2 favoured", "175 to 650 °C": "self-limited growth"}, "°C": [100, 150, 200, 250, 300, 350, 400], "Rh in a cycle": [0, 0, 2.9, 3.0, 3.5, 2.8, 3.9], "Rh from the precursor alone, with no sink for its carbon": [0, 0, 0, 0, 0, 0, 0], "Rh from the precursor alone, if its residues can form solids, and its carbon graphite, with no barrier": [0, 0, 0.015, 0.0076, 4.2, 5.7, 13], "still_changing_in_the_last_cycle": "150 °C", "where_the_layer_swings_from_cycle_to_cycle_so_that_the_last_ones'_mean_is_given": "175 and 250 °C", "C left in broken ligands by its first dose": [20, 20, 20, 20, 19, 19, 19], "at_150_°C_where_the_cycles_give_no_growth": {"left_on_each_nm2": {"O*": 22, "CCHCHC(C)CHC*": 2.7, "CHCHO*": 0.1, "CCHCHCHC*": 0.081}, "most_limiting_step": "None was confirmed. Making CCHCHC(C)CHC* → CCHCHCC* + CHC* ten times faster both ways raises the growth a few cycles later from 6.4e-06 to 0.11, the most of 35 tried that pile up no residue, but that gain fades. Over the last 20 of 200 more cycles the mean growth is 0.0081 with that haste, and 3.3e-08 without. No other step was followed so long."}}, "RPBE": {"outcomes": {"50 to 100 °C": "no growth of Rh, with solid RhO2 favoured", "125 to 175 °C": "growth; the deposit rises steeply with a longer dose of Rh(EtCp)(chd), to several layers", "200 to 375 °C": "unlimited growth, with solid C favoured", "400 to 650 °C": "etching"}, "°C": [100, 150, 200, 250, 300, 350, 400], "Rh in a cycle": [0.014, 3.3, 2.9, 2.3, 2.4, 2.2, -0.88], "Rh from the precursor alone, with no sink for its carbon": [0.024, 0, 1.2, 0.98, 0.9, 0.81, 0.31], "Rh from the precursor alone, if its residues can form solids, and its carbon graphite, with no barrier": [2.1, 0.3, 0.85, 3.4, 7.5, 4.8, 3.2], "atoms a nm² in a cycle with longer doses of Rh(EtCp)(chd)": {"125 °C": {"times as long": [1, 10, 100], "Rh": [2.9, 19, 170]}, "150 °C": {"times as long": [1, 10, 100], "Rh": [3.3, 16, 150]}, "175 °C": {"times as long": [1, 10, 100], "Rh": [3.0, 15, 130]}}, "C left in broken ligands by its first dose": [13, 14, 12, 11, 8.2, 5.0, 4.7], "at_100_°C_where_the_cycles_give_no_growth": {"left_on_each_nm2": {"O*": 13, "RhO2*": 1.9, "RhO(EtCp)*": 0.95, "CCHCHC(C)CHC*": 0.51}, "most_limiting_step": "None was confirmed. Making CCHCHC(C)CHC* → CCHCHCC* + CHC* ten times faster both ways raises the growth a few cycles later from 0.013 to 0.025, the most of 26 tried that pile up no residue, but that gain fades. Over the last 20 of 200 more cycles the mean growth is 0.0043 with that haste, and 0.004 without. No other step was followed so long."}}, "rev-vdW-DF2, if every adsorbate crowds every other": {"50 to 250 °C": "no growth of Rh, with solid RhO2 favoured", "275 to 300 °C": "self-limited growth, with solid C favoured", "325 °C": "no growth of Rh, with solid RhO2 favoured", "350 to 375 °C": "self-limited growth, with solid C favoured", "400 to 650 °C": "self-limited growth"}}, "one_simulated_cycle": {"about": "Cycle 4 of rev-vdW-DF2's simulation at 275 °C, on each nm². Only the largest amounts are given.", "doses": [{"dose": "Rh(EtCp)(chd)", "gases_given_off_less_taken_up": {"H2O(g)": 12, "CO(g)": 3.5, "CO2(g)": 2.8, "Rh(EtCp)(chd)(g)": -2.8, "C6H6(g)": 1.8, "H2(g)": 0.38, "chd(g)": 0.15}, "left_after_its_purge": {"CCHCHCHC*": 3.0, "O*": 0.43, "CCHC*": 0.31, "C2*": 0.29, "CCHCHCC*": 0.29}}, {"dose": "O3", "gases_given_off_less_taken_up": {"O2(g)": 100000, "O3(g)": -69000, "CO2(g)": 18, "H2O(g)": 4.9}, "left_after_its_purge": {"O*": 21, "RhO2*": 0.21}}]}, "simulated_window_up_to_400_°C": {"rev-vdW-DF2": "150 to 400 °C", "r²SCAN+rVV10": "200 to 400 °C", "optB88-vdW": "175 to 400 °C", "RPBE": "none", "agreement": "The functionals disagree on whether there is one.", "rev-vdW-DF2, if every adsorbate crowds every other": "400 °C", "rev-vdW-DF2, if the steps whose tops weren't found have no barrier": "150 to 400 °C", "what the precursor's own deposition leaves of each window if its carbon can also become graphite with no barrier": {"rev-vdW-DF2": "150 to 250 °C", "r²SCAN+rVV10": "200 to 275 °C", "optB88-vdW": "175 to 250 °C"}, "caveat": "Within rev-vdW-DF2's window, a long dose of the precursor by itself favours solid C. It might go on decomposing on that solid, which the model can't show, so a real window may end far lower.", "solids_within_a_cycle": "At 275 °C rev-vdW-DF2 favours solid C after Rh(EtCp)(chd), by 0.60 eV an atom; and RhO2 after O3, by 1.03 eV an atom. The model keeps such atoms on top, for another dose to remove, so a real film may be less pure, or that solid."}}